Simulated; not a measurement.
{"formula": "Ca2SiS4", "space_group": "Pnma", "property": "point defect", "of": {"defect": "interstitial Si"}, "method": {"name": "HSE06 supercell at one k-point, with the atoms held where r²SCAN left them after a search in PBEsol, and corrected for its size", "program": "VASP 6.6.1, with our DFT code for the band gap and the permittivities, and pydefect 0.10.1 for the correction"}, "notes": ["Charges from +4 to −2 were calculated, in a supercell of 56 atoms whose images lie 10.3 Å apart. There, at one mean-value k-point, away from Γ, VASP relaxed 26 defect structures with PBEsol, and then, with r²SCAN, the best at each charge that the defect held. A relaxation stops, often at its first step in the second functional, once it is predicted to gain under 4 meV more in the first or 8 meV in the second, and that gain is counted. One that runs out of steps may have up to 50 meV left. The size correction (after Kumagai and Oba) uses a static permittivity of 7.5 to 8.0 by axis.", "Each charge's spin was chosen at a k-point that splits degenerate levels, and in PBEsol unless another came close there, so a higher one may be the true one. Only its likeliest places were calculated, so a lower one may have been missed. Only the nearest neighbours are listed, so longer bonds may be left out.", "The remaining notes are on the crystal's structure and ground state.", "The gap in r²SCAN is typically 20 to 30% too narrow, by our tests."], "caution": "Some of these results are doubtful; see the notes after them.", "values": {"host_band_gap_eV": 4.25, "stable_charges": [4, 2, 1, 0, -1, -2], "transition_levels": [{"charges": "+4/+2", "above_valence_band_eV": 0.82, "below_conduction_band_eV": 3.43}, {"charges": "+2/+1", "above_valence_band_eV": 2.03, "below_conduction_band_eV": 2.22}, {"charges": "+1/0", "above_valence_band_eV": 2.04, "below_conduction_band_eV": 2.21}, {"charges": "0/-1", "above_valence_band_eV": 2.95, "below_conduction_band_eV": 1.3}, {"charges": "-1/-2", "above_valence_band_eV": 3.61, "below_conduction_band_eV": 0.64}]}, "structure": {"cell": {"a": 13.585, "b": 8.19, "c": 6.218}, "sites": [["Ca", "4a", 0, 0, 0], ["Ca", "4c", 0.227, 0.25, 0.4828], ["Si", "4c", 0.4067, 0.25, 0.9055], ["S", "4c", 0.0532, 0.25, 0.7223], ["S", "4c", 0.4074, 0.25, 0.2455], ["S", "8d", 0.167, 0.5438, 0.2688]], "relaxed_in": "r²SCAN", "starting_structure": "a calculated one from the Materials Project"}, "ground_state": {"method": "r²SCAN", "program": "our DFT code", "energy_above_hull_meV_per_atom": 0, "magnetic_order": "none"}, "notes_on_the_results": {"notes": ["VASP then ran HSE06 on seven of the defect's structures and on the perfect cell, with the atoms held. Those are the states that were stable in r²SCAN or might become so, and the hybrid hasn't tested any other charge. The valence-band top is the perfect cell's highest level, moved by r²SCAN's step from its k-point to the true top, and the gap of 4.3 eV is HSE06's by our DFT code.", "As the Fermi level rises through the gap, the defect's charge goes from +4 to +2, then +1, then 0, then −1, then −2. (+4/+2) lies 0.82 eV above the valence-band top and 3.43 eV below the conduction-band bottom. It takes more than one electron at once (negative U), and there the charge +3 lies 0.49 eV higher. (+2/+1) lies 2.03 eV above the valence-band top and 2.22 eV below the conduction-band bottom. (+1/0) lies 2.04 eV above the valence-band top and 2.21 eV below the conduction-band bottom. (0/−1) lies 2.95 eV above the valence-band top and 1.30 eV below the conduction-band bottom. (−1/−2) lies 3.61 eV above the valence-band top and 0.64 eV below the conduction-band bottom.", "Counting from the valence-band top, the study from r²SCAN's energies, in the same gap, has (+4/+2) at 0.78 eV; (+2/+1) at 1.98 eV; (+1/0) at 1.98 eV; (0/−1) at 2.85 eV; (−1/−2) at 3.60 eV.", "At a charge of +2, it has 3 S at 2.36 Å and 1 Si at 2.81 Å. At a charge of +1, with one unpaired electron and 55% of the atoms' spin on one Si, it has 3 S at 2.35 to 2.86 Å and 1 Si at 2.73 Å. At a charge of 0, it has 1 S at 2.11 Å and 1 Si at 2.30 Å, and one S atom has moved 1.3 Å away from it. At a charge of +4, it has 4 S at 2.14 to 2.18 Å, and one Ca atom has moved 1.3 Å away from it. At a charge of −1, with one unpaired electron and 55% of the atoms' spin on one Si, it has 1 S at 2.18 Å and 1 Si at 2.25 Å, and one S atom has moved 1.5 Å away from it.", "The charge +1 is stable by only 0.01 eV, which is within this method's error, so it may not be stable at all. HSE06 often makes so wide a gap too narrow, by a few tenths of an eV or, in the widest, by over 2 eV, so levels may lie further from one edge or both than is given, and one just inside the true gap may be missed.", "The remaining notes are on the crystal's structure and ground state.", "Learned potentials relaxed some other structures of this formula and put them higher, and DFT didn't calculate them, so one may still be lower."], "on_the_method": {"known_error": "This sort of defect wasn't checked systematically, but donors' levels deeper than 0.1 eV were 0.3 eV from measured ones on average, and anion vacancies' 0.5 eV."}}, "run_times": {"this_property": ["Our DFT code, r²SCAN single point (28 atoms, 18 k-points): 15 s on 4 vCPUs (Intel Xeon 6975P-C).", "Our DFT code, HSE06 single point with band energies (28 atoms, 8 k-points, bands at 1 k-point): 2.2 min on 16 vCPUs (AMD EPYC).", "Our DFT code, r²SCAN single point with band energies (28 atoms, 32 k-points, bands at 4 k-points): 11 s on 16 vCPUs (AMD EPYC).", "Our DFT code, r²SCAN DFPT Γ-point phonons, permittivity and Born charges with their ground state (28 atoms, 18 k-points, further k-points of its own for the field's response): 91 s on 16 vCPUs (AMD EPYC).", "pydefect, finite-size charge corrections, 33 runs: 2 to 3 s each on 4 vCPUs, summing to 70 s.", "Its runs, timed or not, include those on the perfect crystal, and the semilocal search for the defect's structures."]}}